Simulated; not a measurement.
{"formula": "Sr2Pd3ZnSn4", "space_group": "P-4m2", "property": "electric field gradients and quadrupole couplings", "method": {"name": "r²SCAN", "program": "our DFT code", "known_error": "In our tests on 74 crystals, 83 quadrupole couplings of various elements lay typically 10% from the measured ones, and within 25% four times in five, though small ones can be far off."}, "notes": ["The gradients are for atoms at rest. Vzz is the tensor's principal value of largest size. A coupling is the size of eQVzz/h, for the isotope's tabulated quadrupole moment Q (Stone, IAEA, INDC(NDS)-0833, 2021). A site's number counts its element's sites in the structure's order.", "Spin–orbit coupling is left out, which can move the gradients at and beside Sn. In our tests it moved some heavy elements' by next to nothing, and Bi's in Bi₂Se₃ by over half."], "caution": "Some of these results are doubtful; see the notes after them.", "values": {"sites": {"Sr": {"Vzz_1e21_V_per_m2": 2.27, "asymmetry": 0.52, "isotope": "87Sr", "quadrupole_coupling_size_MHz": 16.7, "highest_NQR_line_MHz": 2.73}, "Pd1": {"Vzz_1e21_V_per_m2": 0.46, "asymmetry": 0.0, "isotope": "105Pd", "quadrupole_coupling_size_MHz": 7.27, "highest_NQR_line_MHz": 2.18}, "Pd2": {"Vzz_1e21_V_per_m2": -1.79, "asymmetry": 0.21, "isotope": "105Pd", "quadrupole_coupling_size_MHz": 28.6, "highest_NQR_line_MHz": 8.5}, "Zn": {"Vzz_1e21_V_per_m2": -1.11, "asymmetry": 0.0, "Vzz_axis": "along c", "isotope": "67Zn", "quadrupole_coupling_size_MHz": 3.28, "highest_NQR_line_MHz": 0.984}, "Sn1": {"Vzz_1e21_V_per_m2": -11.6, "asymmetry": 0.0}, "Sn2": {"Vzz_1e21_V_per_m2": -11.6, "asymmetry": 0.0}, "Sn3": {"Vzz_1e21_V_per_m2": 1.6, "asymmetry": 0.45}}}, "structure": {"cell": {"a": 4.597, "c": 11.056}, "sites": [["Sr", "2g", 0, 0.5, 0.2452], ["Pd", "1a", 0, 0, 0], ["Pd", "2g", 0, 0.5, 0.6288], ["Zn", "1b", 0.5, 0.5, 0], ["Sn", "1c", 0.5, 0.5, 0.5], ["Sn", "1d", 0, 0, 0.5], ["Sn", "2g", 0, 0.5, 0.87]], "relaxed_in": "r²SCAN", "starting_structure": "a calculated one from the Alexandria database"}, "ground_state": {"method": "r²SCAN", "program": "our DFT code", "energy_above_hull_meV_per_atom": 29, "magnetic_order": "none"}, "notes_on_the_results": {"notes": ["The gradient at Pd1 and Pd2 is what is left of large parts that cancel. In our repeats of gradients over 0.3 × 10²¹ V/m² that passed our other checks, our DFT code's and VASP's sizes differed by over a quarter at 3 of 36 sites of Pd and 12 of 55 of Pt.", "At Sr, Pd1, Pd2, Sn1, Sn2 and Sn3, a coarser mesh of k-points may change the gradient by up to a quarter, or by 0.04 × 10²¹ V/m² where it is small."]}, "run_times": {"this_property": ["Our DFT code, r²SCAN single point with electric field gradients (10 atoms, 1,620 k-points): 33 s on 16 vCPUs (AMD EPYC).", "Our DFT code, r²SCAN single point with electric field gradients (10 atoms, 784 k-points): 62 s on 4 vCPUs (AMD EPYC).", "Together these used 13 vCPU-minutes."]}}